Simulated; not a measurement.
{"material": "amorphous Al₈₀Mg₂₀ oxynitride with 9% N", "nominal_atomic_percent": {"Al": 34.19, "Mg": 8.55, "N": 5.15, "O": 52.11}, "how_its_cells_were_made": "The learned potential PET-MAD-S 1.6 cooled 6 melts of about 98 atoms (starting temperature 3100 to 3500 K) at 68 to 77 K/ps, with its pressure corrected to DFT's, to 45% of their starting temperature, and then to 300 K in a few ps. VASP, in r²SCAN+rVV10 without spin, then relaxed each glass's atoms and volume at 0 K. Springs kept the hot anions from pairing. So fast a quench leaves more disorder than a real glass has, and the composition may really crystallise or unmix.", "cell": "Number 1 of 6. One cell's values scatter about the glass's.", "atoms_in_the_cell": {"Al": 33, "Mg": 8, "N": 5, "O": 50}, "structure": {"method": "A learned potential's quench, last relaxed in r²SCAN+rVV10 by our DFT code.", "cubic_cell_side_angstrom": 10.193, "positions_angstrom": {"Al": [[3.54, 5.91, 2.3], [1.81, 1.45, 4.51], [1.46, 4.78, 7.67], [4.85, 7.32, 6.41], [7.97, 7.95, 5.35], [6.42, 5.37, 0.0], [0.65, 3.74, 10.05], [3.34, 6.87, 9.23], [7.47, 1.21, 3.0], [7.38, 5.64, 7.27], [2.69, 1.88, 7.73], [9.39, 1.03, 0.88], [8.27, 8.17, 1.9], [3.1, 9.63, 5.7], [9.84, 3.59, 2.72], [9.34, 6.59, 9.43], [2.69, 3.0, 2.17], [5.19, 3.82, 4.07], [4.44, 0.87, 3.35], [5.51, 2.63, 1.29], [5.02, 1.86, 6.11], [4.52, 4.44, 6.79], [1.15, 8.65, 7.92], [7.59, 2.65, 6.2], [7.46, 5.65, 3.19], [4.33, 9.45, 8.78], [9.03, 9.49, 8.08], [0.2, 9.78, 2.78], [9.18, 0.66, 5.46], [0.02, 1.87, 8.17], [5.16, 7.84, 0.93], [6.9, 9.93, 10.19], [2.09, 4.59, 4.58]], "Mg": [[3.58, 4.34, 9.91], [5.84, 2.13, 8.89], [9.37, 4.98, 5.6], [2.7, 0.33, 0.58], [0.82, 6.51, 1.76], [6.48, 9.83, 6.75], [5.49, 8.22, 3.88], [1.88, 7.61, 4.5]], "N": [[8.48, 9.44, 6.31], [8.62, 9.97, 2.22], [1.46, 3.07, 3.61], [5.51, 3.77, 10.04], [1.4, 3.05, 8.17]], "O": [[6.25, 8.12, 5.73], [4.01, 4.19, 2.53], [5.61, 5.81, 7.03], [9.4, 7.27, 0.85], [6.78, 8.46, 0.94], [5.92, 3.42, 5.74], [3.15, 5.32, 8.12], [3.3, 0.69, 8.87], [2.13, 5.94, 3.42], [4.23, 2.18, 4.51], [8.53, 0.01, 9.62], [1.08, 5.12, 5.96], [3.86, 1.63, 1.83], [0.3, 0.52, 4.32], [0.7, 8.14, 3.05], [6.2, 2.64, 2.88], [3.81, 7.95, 5.1], [7.87, 1.62, 4.71], [8.92, 4.72, 3.75], [0.35, 5.3, 9.0], [0.91, 0.49, 1.39], [2.77, 6.02, 0.69], [2.26, 1.15, 6.18], [4.13, 9.1, 0.33], [2.24, 3.19, 0.51], [6.01, 5.38, 4.03], [9.72, 7.89, 8.29], [6.3, 1.27, 0.5], [2.03, 8.01, 9.22], [5.06, 6.55, 9.93], [3.68, 4.6, 5.28], [7.18, 5.71, 1.5], [7.7, 5.94, 8.99], [9.28, 1.91, 6.7], [4.61, 0.13, 6.34], [4.57, 7.29, 2.45], [8.42, 6.53, 6.18], [6.07, 9.66, 8.67], [7.81, 7.48, 3.56], [2.92, 0.06, 3.95], [8.85, 2.26, 2.16], [5.91, 10.15, 3.37], [9.71, 2.33, 9.82], [1.7, 8.64, 6.25], [4.2, 2.8, 7.47], [0.2, 4.57, 1.39], [6.56, 1.58, 7.16], [8.16, 4.14, 6.89], [4.13, 7.95, 7.87], [0.45, 0.12, 8.14]]}}, "density": {"method": "The volume that VASP's r²SCAN+rVV10 gave after the learned potential's quench.", "known_error": "It was 4% from the measured density (root mean square) in 45 oxide glasses and dense films.", "g_per_cm3": 3.06}, "thermal_conductivity": {"method": "Calculated by the harmonic theory of Allen and Feldman, in r²SCAN+rVV10 without spin, by our plane-wave PAW DFT code. That relaxed the cell's atoms again at its volume, to 0.003 eV/Å, and found its force constants by perturbation theory, at 500 eV and Γ. They were interpolated to 4×4×4 wavevectors, with the long-ranged forces of the Born charges. A mode's diffusivity sums its couplings to the others by the heat flux, and we gave that sum's delta function a Gaussian's standard deviation of 1.6 meV, which is four spacings of the lower half of the modes. The modes have Bose–Einstein statistics, and the structure is frozen at every temperature. Anharmonicity, the long free paths of sound waves, any electrons' heat and a film's interfaces are left out.", "known_error": "It usually reads low, and it failed its check on films. For about 55 bulk oxide glasses at room temperature, it gave a median 0.8 of the measured value, and 0.65 to 1.1 for eight in ten. About a quarter of those were measured as diffusivities, which we multiplied by our own heat capacities. For 19 oxide and nitride films the median was 0.8 too, but that range was 0.5 to 1.6, and it predicted the changes between one laboratory's films no better than assuming none. In–Zn and In–Ga–Zn oxides read 0.45 to 0.75, and no oxide of Hf or Zr could be checked. Other temperatures are nearly unchecked, and the cold values can be much lower still, as Si₃N₄'s was at 100 K.", "at_300_k_w_per_m_k": 1.46, "along_x_y_and_z_at_300_k_w_per_m_k": [1.41, 1.44, 1.53], "by_temperature_w_per_m_k": {"100 K": 0.563, "150 K": 0.899, "200 K": 1.15, "250 K": 1.33, "300 K": 1.46, "400 K": 1.63, "500 K": 1.73, "600 K": 1.79}}, "dielectric_response": {"method": "Perturbation theory in r²SCAN+rVV10 by our DFT code, on a shifted 2×2×2 mesh, with the ions' part from the harmonic modes at Γ. One soft mode can dominate that part in a cell.", "known_error": "These weren't themselves checked against measurements. In 356 oxide cells both constants were a median 2% above those of a method in VASP, whose static constant erred by about 25% against measured oxides. That one was 1.6 to 1.8 times too high for five of nine films with much La or Zr, and only 0.4 to 0.6 of the four highest measured constants, those of Nb₂O₅, SrTa₂O₆, LaLuO₃ and a bismuth borate.", "electronic_dielectric_constant": 2.94, "static_dielectric_constant": 10.2, "mean_born_charges_e": {"Al": 2.67, "Mg": 2.02, "N": -2.12, "O": -1.88}}, "run_times": ["r²SCAN+rVV10 relaxation, perturbation theory with a field and Allen–Feldman sums in our DFT code (96 atoms): 413 s on 16 vCPUs (Intel Xeon)."]}